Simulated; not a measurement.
{"formula": "La2Pd2Zn", "space_group": "P4/mbm", "property": "relaxed structure and formation energy", "method": {"name": "r²SCAN", "program": "dft", "known_error": "On alloys and other crystals with few anions or none in our tests, it missed measured formation enthalpies by 0.05 eV per atom and volumes by 1.5% on average. Its competing phases and elements may have used any of our builds. Put on one zero, their energies agreed within 0.13 meV per atom in nine of ten, but about one magnetic run in fifty ended in another state."}, "notes": ["A learned potential took the relaxation's first steps, and DFT finished it. No distortion of lower symmetry was looked for, except any that an order of spins or orbitals brings, so the crystal may be unstable against one.", "The hull is built from a list of measured and predicted phases of these elements, in the same method. Most of those were relaxed by a learned potential and then loosely by DFT, which in a few left the potential's cell as it was.", "In our tests the cohesive energies of 22 transition metals missed by 0.4 eV per atom on average, and a compound carries its elements' errors in proportion.", "The states at the Fermi level are averaged over about 0.1 eV.", "The formation energy is relative to double hcp La, fcc Pd (ferromagnetic in r²SCAN, unlike the real metal; the moments lower that metal by about 10 meV per Pd atom) and hcp Zn."], "caution": "Some of these results are doubtful; see the notes after them.", "values": {"formation_energy_eV_per_atom": -0.729, "energy_above_hull_meV_per_atom": 42, "cohesive_energy_eV_per_atom": 4.24, "band_gap_eV": 0.0, "states_at_fermi_level_per_eV_per_atom": 0.57, "unenhanced_sommerfeld_coefficient_mJ_per_K2_per_mol_of_atoms": 1.35, "density_g_per_cm3": 7.78, "volume_Å3_per_atom": 23.72, "magnetic_order": "none", "dimensions_of_bonding": 3, "is_polar": false, "nearest_neighbours_Å": {"Pd–Pd": 2.8, "La–Pd": 2.9, "Pd–Zn": 3.02}, "neighbours": {"La": "6 Pd (2 at 2.90 and 4 at 3.12 Å), 4 Zn at 3.47 Å and 7 La (1 at 3.88, 4 at 4.00 and 2 at 4.01 Å)", "Pd": "1 Pd at 2.80 Å, 6 La (2 at 2.90 and 4 at 3.12 Å) and 2 Zn at 3.02 Å", "Zn": "4 Pd at 3.02 Å and 8 La at 3.47 Å [distorted cuboctahedron]"}, "lowest_mixture_of_other_formulas": [{"formula": "LaPdZn", "space_group": "Pnma", "share_of_atoms": 0.6, "formation_energy_eV_per_atom": -0.723, "structure_is_from": "the Materials Project"}, {"formula": "LaPd", "space_group": "Cmcm", "share_of_atoms": 0.4, "formation_energy_eV_per_atom": -0.844, "structure_is_from": "the Materials Project"}], "energy_above_that_mixture_meV_per_atom": 42}, "structure": {"cell": {"a": 7.692, "c": 4.01}, "sites": [["La", "4g", 0.1784, 0.6784, 0], ["Pd", "4h", 0.3711, 0.8711, 0.5], ["Zn", "2b", 0, 0, 0.5]], "relaxed_in": "r²SCAN", "before_relaxation": {"source": "a calculated one from the Open Quantum Materials Database", "space_group": "P4/mbm", "cell": {"a": 7.705, "c": 4.043}, "sites": [["La", "4g", 0.1763, 0.6763, 0], ["Pd", "4h", 0.3694, 0.8694, 0.5], ["Zn", "2b", 0, 0, 0.5]]}}, "notes_on_the_results": {"notes": ["In a separate calculation of its elastic constants at 0 K, a strain lowered the structure's energy, so it came out mechanically unstable. These values are for it undistorted.", "Another structure of this formula, one built by analogy in space group Immm, lies 2 meV per atom below the crystal, which counts as a tie, and its volume is about 4% smaller.", "The relaxed crystal is itself among the listed phases, one built by analogy with a form of La₂Pd₂Cd.", "No lower state came from starting with parallel or opposed spins."]}, "run_times": {"relaxation_and_ground_state": ["The learned potential PET-MAD, first guess at the structure, which DFT may not use (10 atoms): 11 s on 4 vCPUs (AMD EPYC).", "r²SCAN single point, 9 runs (10 atoms): from 13 s (160 k-points, light settings) to 40 s (160 k-points, spin-polarised, light settings) on 4 vCPUs (AMD EPYC), summing to 3.2 min.", "r²SCAN single point, 3 runs (20 atoms, 96 k-points, spin-polarised, light settings): 15 to 28 s each on 16 vCPUs (AMD EPYC), summing to 59 s.", "r²SCAN relaxation (10 atoms, 160 k-points, 4 steps): 11 s on 16 vCPUs (AMD EPYC).", "r²SCAN single point with band energies (10 atoms, 180 k-points, bands at 118 k-points): 14 s on 16 vCPUs (AMD EPYC).", "Together these used 36 vCPU-minutes."]}}